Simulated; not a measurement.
{"formula": "Li3CuAl2O6", "space_group": "C2/m", "property": "refractive index and optical absorption", "method": {"name": "r²SCAN by independent particles, moved to HSE06's gap, without excitons, local fields, phonons or spin–orbit coupling", "program": "dft", "known_error": "We have no test on magnets, and in our tests on 54 other crystals with direct gaps over 1.2 eV, it missed the refractive index measured below the gap by 3% on average."}, "notes": ["In a magnet one shift for all transitions is crude, and those within an ion's own shell, which colour many such crystals, are missing.", "The onsets share the error of HSE06's gap. In our tests on nine magnetic oxides of copper, HSE06's gap was always wider than the measured one, by 1.4 eV on average.", "The remaining notes are on the crystal's structure and ground state.", "r²SCAN can choose the wrong magnetic order, or give one to a crystal that really has none."], "caution": "The crystal's structure or ground state is in some doubt; see the notes after the results.", "structure": {"cell": {"a": 4.894, "b": 8.477, "c": 5.012, "beta": 109.03}, "sites": [["Li", "2a", 0, 0, 0], ["Li", "4g", 0, 0.3375, 0], ["Cu", "2d", 0, 0.5, 0.5], ["Al", "4h", 0, 0.1669, 0.5], ["O", "4i", 0.2283, 0, 0.7202], ["O", "8j", 0.2459, 0.3276, 0.7192]], "relaxed_in": "r²SCAN", "starting_structure": "a calculated one, made by putting other elements into a structure from the Materials Project or the Crystallography Open Database and relaxing it with the learned potential PET-OMat"}, "values": {"refractive_index_at_long_wavelengths": 1.98, "electronic_permittivity": 3.91, "refractive_index_at_589_nm": 2.09, "refractive_index_at_589_nm_by_polarisation": {"perpendicular to the ab plane": 1.94, "along b": 2.15, "along a": 2.16}, "birefringence_at_long_wavelengths": 0.165, "birefringence_at_589_nm": 0.213, "abbe_number": 10, "onset_of_direct_absorption_at_1_per_μm_eV": 3.09, "onset_above_band_gap_eV": 0.08, "onset_of_direct_absorption_at_10_per_μm_eV": 3.24, "direct_absorption_at_589_nm_per_μm": 0, "efficiency_of_an_ideal_solar_cell_0.5_μm_thick_by_direct_absorption_percent": 3.3}, "ground_state": {"method": "r²SCAN", "program": "dft", "energy_above_hull_meV_per_atom": 11, "magnetic_order": "antiferromagnetic"}, "notes_on_the_results": {"notes": ["Every transition is moved up by 1.51 eV, which makes the least direct gap 3.06 eV, as in HSE06. The band gap in HSE06 is 3.01 eV, and without phonons nothing is absorbed between the two.", "The transition across r²SCAN's least direct gap is forbidden or nearly so: its Kane energy 2|p|²/m is under 0.01 eV. No transition at that point up to 3.0 eV higher has a mean Kane energy of 1 eV.", "The polarisations' onsets lie close together: their spread, from where one reaches 1 per μm to where all do, is 0.02 eV.", "Up to 10 eV, the mean ε₂, smoothed by 0.1 eV, has 6 peaks, of which the lowest in energy and the most prominent are 1.1 at 3.3 eV, 5.9 at 3.9 eV, 5.3 at 4.3 eV and 2.2 at 5.4 eV.", "Sunlight (AM1.5G) offers 1.8 mA/cm² above the band gap of 3.01 eV, of which a film 500 nm thick on a mirror, with no reflection at its front, absorbs 1.3 by direct transitions. With only the radiative loss of a perfect absorber with that gap, a film's efficiency would be 3.3%.", "The remaining notes are on the crystal's structure and ground state.", "Without a U, the gap in r²SCAN of a compound with moments on an open d shell can be several times too narrow."]}, "run_times": {"this_property": ["HSE06 single point with band energies (24 atoms, 45 k-points, bands at 12 k-points, spin-polarised): 72 s on 16 vCPUs (Intel Xeon).", "r²SCAN single point with independent-particle optics (24 atoms, 256 k-points, 123 bands, k·p interpolation between the k-points, spin-polarised): 2.4 min on 16 vCPUs (Intel Xeon).", "r²SCAN single point with independent-particle optics (24 atoms, 256 k-points, 1 k-point for the optics, 31 empty bands, spin-polarised): 32 s on 16 vCPUs (Intel Xeon).", "Together these used 66 vCPU-minutes."]}}